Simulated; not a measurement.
{"step": "IrO(hfac)* → IrO* + hfac*", "abbreviations": {"hfac": "hexafluoroacetylacetonate, C5HO2F6"}, "face": "Ir(111)", "about": "Part of a network of reactions for the thermal atomic layer deposition of Ir on itself. The slab was cut from the crystal at rev-vdW-DF2's lattice (a = 3.859 Å), and is 11.1 Å thick, with its lowest 67% of atoms held. In rev-vdW-DF2's tests of this slab with Cl, CO and an adatom, a finer k-mesh than the energies' moved an energy of adsorption by up to 0.02 eV (1.0%), a wider cell (where the site was the same) by 0.05 eV (2.3%), and more held layers by 0.06 eV (2.9%), where the percentages are of those energies' mean size.", "method": "Plane-wave PAW DFT in our DFT code. rev-vdW-DF2 made the structures and vibrations, from starts that learned potentials proposed, and r²SCAN+rVV10, optB88-vdW and RPBE are single points on those structures. optB88-vdW is close kin to rev-vdW-DF2, so their agreement shows little, and RPBE has no dispersion, so it binds large fragments too weakly. A star marks what is adsorbed. Each fragment is alone in its cell on a clean face, where a film that grows is crowded and rough. Energies are electronic, with no zero-point energy unless they say so. The slab is Ir150, with its lowest 100 atoms held, in a cell of 1.61 nm² by 30 Å, with a dipole correction. Its k-mesh is 2×2 shifted for structures and 3×3 shifted for energies, which are extrapolated from a Gaussian smearing of 0.2 eV. Each energy had a search for lower electronic states. rev-vdW-DF2's also tested for a magnet, and the other methods have spin only where it found one. Wavenumbers are with the slab held still, so by the reduced mass the stretch of a bond to one of its atoms is too low, by up to about half where that atom is much the lighter. Reactants and products are each at their lowest found, and apart, from runs that aren't among those timed here. Atoms count as bonded within 1.22 times the sum of their covalent radii plus 0.1 Å, and hollows of different stacking aren't told apart.", "search": "The learned potential PET-MAD began 32 scans, and refined the lowest, which it also tried at 24 other places. Another learned potential climbed from 32 copies of the lowest tops. DFT tried 3 of the lowest paths, and a lower one may exist. Moves between sites and conformers are taken to be faster than the step. One calculator jumped between all these structures, which is the likely cause of any warning on its trajectory's energy.", "known_errors": ["Against 15 barriers of small molecules on Ru, Rh, Ir and NiAl, derived from measurements (three are those of functionals that match molecular beams, one of them RPBE), the mean absolute error was 0.41 eV (46% of the mean size) in rev-vdW-DF2, 0.50 (55%) in r²SCAN+rVV10, 0.35 (39%) in optB88-vdW and 0.16 (18%) in RPBE. On average rev-vdW-DF2 put the 7 from the gas 0.56 eV (77%) too low, the 5 splittings on the surface 0.29 eV (31%) too low and the 3 recombinations 0.28 eV (22%) too high. In rev-vdW-DF2, 29 differences between them of over 0.2 eV (0.87 on average) were 58% off, and 86% had the right sign. So rev-vdW-DF2 missed our pass mark (0.2 eV and 25%, with differences under 50% off and 85% right in sign). RPBE met it. Trends between faces are barely tested. No measured case had a halogen, a precursor or a large ligand, or was on Mo or a silicide.", "In all 26 whole reactions that were checked against tabulated enthalpies (of metal halides, carbonyls and RuO₄), all four methods put the way from the gaseous precursor to the film too far uphill, by a mean 1.6 to 1.9 eV a molecule (47% to 57% of the mean size). Their spread doesn't show this error, and how it's shared among the steps is unknown.", "A random 162 steps were searched again on PET-MAD alone, about three times as hard and from another seed. In rev-vdW-DF2 its top was over 0.1 eV lower (about 14% of a typical barrier) in 24, and that much higher in 11. Only 10 of the lower ones were converged saddles that lead to the products, and those were at most 0.5 eV lower.", "As a test of the program alone, VASP made r²SCAN+rVV10 single points on the same structures for 1099 steps of smaller fragments without spin. Its barriers differed from our DFT code's by a mean 0.004 eV (0.6% of their mean size), and by at most 0.03."], "outcome": "The top is a saddle that was converged on DFT's forces, with a negative curvature along its mode. DFT relaxations from its two sides gave the structures before and after it. Those could stop at 0.05 eV/Å, so either may be a shelf and no true minimum.", "top_above_the_reactants_eV": {"rev-vdW-DF2": 0.5, "r²SCAN+rVV10": 0.67, "optB88-vdW": 0.44, "RPBE": -0.04, "range": "0.71 eV, 172% of their mean size (0.23 eV without RPBE)"}, "reaction_energy_eV": {"rev-vdW-DF2": -0.57, "r²SCAN+rVV10": -0.58, "optB88-vdW": -0.52, "RPBE": -0.91, "range": "0.39 eV, 60% of their mean size (0.06 eV without RPBE)", "signs": "agree"}, "rates": {"about": "By transition-state theory, at kT/h over the highest in free energy of the top and the two sides, with no tunnelling, diffusion or count of equivalent paths. Where two fragments meet, a constant is per site, and is to be multiplied by both coverages. The adsorbate's atoms vibrate harmonically on a rigid slab, with imaginary modes and those under 50 cm⁻¹ raised to that, which understates the entropy of what is loosely bound.", "°C": [200, 300, 400], "forward": {"rev-vdW-DF2_zero_point_change_to_the_top_eV": -0.02, "rev-vdW-DF2_prefactor_over_the_top_at_300_°C_per_s": "9.6e+13", "log10_rate_constant_per_s": {"rev-vdW-DF2": [8.9, 9.8, 10.5], "r²SCAN+rVV10": [7.0, 8.3, 9.2], "optB88-vdW": [9.4, 10.3, 10.9], "RPBE": [13.0, 13.1, 13.1], "range": [6.0, 4.8, 3.9], "range_without_RPBE": [2.4, 2.0, 1.7]}}, "backward": {"rev-vdW-DF2_zero_point_change_to_the_top_eV": -0.01, "rev-vdW-DF2_prefactor_over_the_top_at_300_°C_per_s": "1.8e+13", "log10_rate_constant_per_s": {"rev-vdW-DF2": [2.0, 4.0, 5.4], "r²SCAN+rVV10": [0.0, 2.4, 4.0], "optB88-vdW": [3.1, 4.9, 6.2], "RPBE": [2.5, 4.2, 5.5], "range": [3.1, 2.5, 2.2], "range_without_RPBE": [3.1, 2.5, 2.2]}}}, "in_rev-vdW-DF2": {"apart": {"IrO(hfac)*": "Ir to 3 Ir; O to 1 Ir (×3); C to 1 Ir (×3)", "IrO*": "Ir to 3 Ir", "hfac*": "O to 1 Ir; C to 1 Ir (×3); O to 2 Ir"}, "along_the_path": {"before": {"eV_against_the_top_on_the_structures_mesh": -0.15, "parting_Ir1–O8_Å": 1.95, "bonded": "Ir to 3 Ir; O to 2 Ir; C to 1 Ir (×3)"}, "top": {"eV_against_the_top_on_the_structures_mesh": 0.0, "parting_Ir1–O8_Å": 2.25, "bonded": "Ir to 3 Ir; O to 1 Ir; C to 1 Ir (×2)"}, "after": {"eV_against_the_top_on_the_structures_mesh": -0.17, "parting_Ir1–O8_Å": 3.06, "bonded": "Ir to 3 Ir; O to 1 Ir; C to 1 Ir (×2)"}}, "at_the_top": {"bonds_to_the_slab_Å": {"Ir1–Ir(s)": [2.45, 2.48, 2.71], "O3–Ir(s)": [2.05], "C4–Ir(s)": [2.14], "C5–Ir(s)": [2.2]}, "own_bonds_Å": {"Ir1–O2": 1.72, "O3–C4": 1.38, "C4–C5": 1.52, "C5–C7": 1.46, "Ir1–O8": 2.25, "C7–O8": 1.25, "C7–C9": 1.55, "C9–F10": 1.35, "C9–F11": 1.35, "C9–F12": 1.35, "C4–C13": 1.54, "C13–F14": 1.36, "C13–F15": 1.35, "C13–F16": 1.35}, "bader_charge_e": -0.67, "bader_charges_e": {"Ir1": 0.79, "O2": -0.58, "O3": -0.9, "C4": 0.48, "C5": -0.1, "C7": 0.89, "O8": -1.07, "C9": 1.76, "F10": -0.64, "F11": -0.61, "F12": -0.63, "C13": 1.75, "F14": -0.61, "F15": -0.64, "F16": -0.64}, "work_function_eV": {"clean": 5.75, "with_it": 6.17}, "d_band_centre_of_the_bonded_atoms_when_clean_eV": -2.13, "largest_move_of_a_slab_atom_Å": 0.13, "wavenumbers_cm-1": "41i 35 38 49 61 62 64 71 95 98 143 150 163 166 199 230 238 266 292 300 394 415 456 483 495 505 542 568 602 684 696 732 793 829 881 932 974 1030 1069 1080 1099 1109 1121 1171 1198 1335 1498 3021", "structure_Å": "Ir1 0.00 0.00 1.99; O2 -0.95 0.38 3.37; O3 3.13 -1.95 1.92; C4 4.32 -1.26 2.03; C5 4.14 0.24 2.18; H6 5.07 0.74 2.48; C7 2.99 0.73 2.93; O8 1.92 0.13 3.15; C9 3.12 2.12 3.62; F10 4.26 2.77 3.30; F11 3.10 1.95 4.96; F12 2.08 2.92 3.28; C13 5.16 -1.87 3.17; F14 4.54 -1.66 4.36; F15 5.33 -3.20 3.04; F16 6.38 -1.29 3.25; Ir(s) -0.39 -1.53 0.08; Ir(s) -1.69 0.89 0.06; Ir(s) 1.06 1.02 0.03; Ir(s) 2.39 -1.52 0.05; Ir(s) 5.16 -1.46 0.07; Ir(s) 3.79 0.92 0.12"}}, "notes": ["Whatever has over nine atoms other than H is in a wider cell than the rest. Each energy is taken against its own cell's clean slab.", "In RPBE the top lies below the reactants or the products, so the barrier is only the rise to the higher of those."], "run_times": ["a search for a fragment's poses with the learned potential PET-MAD (166 atoms): 1,118 s on 16 vCPUs (AMD EPYC).", "a search for a step's saddles with the learned potential PET-MAD (166 atoms): 5,737 s on 16 vCPUs (Intel Xeon).", "rev-vdW-DF2 search for a saddle and its ends in our DFT code, with the learned potential PET-MAD choosing the steps, 2 runs (166 atoms): 5,105 to 6,174 s each on 16 vCPUs (Intel Xeon).", "rev-vdW-DF2 relaxation of a slab in our DFT code (150 atoms): 177 s on 16 vCPUs (AMD EPYC).", "a run of our DFT code that needed more memory, 2 runs (150 to 166 atoms): 260 to 369 s each on 16 vCPUs (AMD EPYC).", "rev-vdW-DF2 single point on a slab in our DFT code, with a search for lower electronic states, 2 runs (150 to 166 atoms): 962 to 1,254 s each on 32 vCPUs (AMD EPYC, Intel Xeon).", "r²SCAN+rVV10 single point on a slab in our DFT code, with a search for lower electronic states, 2 runs (150 to 166 atoms): 475 to 2,898 s each on 16 vCPUs (AMD EPYC, Intel Xeon).", "optB88-vdW single point on a slab in our DFT code, with a search for lower electronic states, 2 runs (150 to 166 atoms): 189 to 364 s each on 16 vCPUs (AMD EPYC, Intel Xeon).", "RPBE single point on a slab in our DFT code, with a search for lower electronic states, 2 runs (150 to 166 atoms): 123 to 270 s each on 16 vCPUs (AMD EPYC, Intel Xeon).", "rev-vdW-DF2 single point on a slab in our DFT code, with a search for lower electronic states (150 atoms): 111 s on 16 vCPUs (AMD EPYC).", "searches for saddles and their ends with a learned potential, and not DFT (166 atoms): 22 s on one shared H100.", "rev-vdW-DF2 force constants of an adsorbate by finite differences in our DFT code, 3 runs (166 atoms): 1,654 to 3,071 s each on 16 vCPUs (AMD EPYC, Intel Xeon)."]}